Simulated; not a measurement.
{"formula": "MgRuSn", "space_group": "P4/nmm", "property": "Bader charges", "method": {"name": "r²SCAN, with Bader's analysis of the density", "program": "our DFT code", "known_error": "In our tests on over 100 crystals, our DFT code's and VASP's mean charges of an element differed by 0.01 e in the median, and by about 0.3 e at most, in perchlorates, where our DFT code's match a calculation with all the electrons."}, "notes": ["A Bader charge is not an oxidation state: in a salt it's usually smaller, and in an alloy it also counts how the atoms share the space.", "Our own script averages the atoms' charges, and gives any maximum of the density on a bond between two like atoms of a non-metal or metalloid to those atoms.", "Electrons between the atoms, as in an electride, count as an atom's unless the density has a maximum there.", "The values leave out spin–orbit coupling."], "structure": {"origin_choice": 2, "cell": {"a": 4.362, "c": 6.27}, "sites": [["Mg", "2c", 0.25, 0.25, 0.2772], ["Ru", "2a", 0.75, 0.25, 0], ["Sn", "2c", 0.25, 0.25, 0.7553]], "relaxed_in": "r²SCAN", "starting_structure": "a calculated one from the Open Quantum Materials Database"}, "values": {"mean_charges_e": {"Mg": 1.57, "Ru": -1.14, "Sn": -0.43}, "mean_basin_volumes_Å3": {"Mg": 6.7, "Ru": 22.3, "Sn": 30.6}}, "ground_state": {"method": "r²SCAN", "program": "our DFT code", "energy_above_hull_meV_per_atom": 0, "magnetic_order": "none"}, "run_times": {"this_property": ["Our DFT code, r²SCAN single point with Bader charges (6 atoms, 720 k-points): 13 s on 4 vCPUs (AMD EPYC)."]}}